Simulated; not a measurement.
{"formula": "UPd2Ge2", "space_group": "I4/mmm", "property": "surface energy and work function", "of": {"face": "(1 0 3)", "termination": "Pd, with Ge at 0.29 Å beneath it as cut"}, "method": {"name": "r²SCAN on a slab", "program": "dft", "known_error": "In our r²SCAN tests on four faces of Fe and Ni, work functions were 0.25 to 1.0 eV too low, and Fe's mean surface energy matched measurement; other magnets' are untested."}, "notes": ["The slab was started in the crystal's magnetic order, and no other was tried at the face.", "Its f electrons can settle in other orbitals than the crystal's, which isn't checked directly. In our tests that moved a metal's surface energy by about 0.1 J/m², and made an oxide's far too high.", "The surface stress is rough: in our test on one face of a metal, it went from 0.8 to 1.9 N/m with the mesh and the thickness.", "The moments are sizes, for each element's outermost atoms, however deep those lie. Each is within a sphere whose radius is about 0.4 of its atom's shortest bond, so a change in that bond at the face changes the value by that alone.", "The slab is bare and stoichiometric. A learned potential (PET-OMat) chose its cut and starting positions, from which r²SCAN relaxed it. A reconstruction may have been missed, and no other thickness was tried.", "The values leave out spin–orbit coupling.", "The remaining notes are on the crystal's structure and ground state.", "A partly filled 5f shell has several states in r²SCAN, and a calculation can end in one that is up to 0.1 eV per atom above the lowest, with another gap and another ranking of the magnetic orders. In our tests, r²SCAN's volumes for metals with moments on uranium ran from 4% too small to 7% too large.", "DFT can miss strong correlation in the 5f bands of uranium, so the real states at the Fermi level may be quite different.", "r²SCAN can give a metal moments that are too large, or that the real one lacks, and can choose the wrong order."], "caution": "The crystal's structure or ground state is in some doubt; see the notes after the results.", "structure": {"cell": {"a": 4.209, "c": 10.454}, "sites": [["U", "2a", 0, 0, 0], ["Pd", "4d", 0, 0.5, 0.25], ["Ge", "4e", 0, 0, 0.3831]], "relaxed_in": "r²SCAN", "starting_structure": "a calculated one from the Materials Project", "slab": {"atoms": 20, "thickness_A": 10.8, "surface_cell": {"a": 4.17, "b": 8.49, "gamma": 104.2}}}, "values": {"surface_energy_J_per_m2": 1.07, "work_function_eV": 4.2, "tensile_surface_stress_averaged_over_directions_N_per_m": 1.0, "outer_atoms_move_out_from_slab_middle_A": {"Pd": -0.49}, "moment_within_spheres_of_topmost_atoms_μB": {"U": 2.52}, "their_moment_within_spheres_in_the_crystal_μB": {"U": 2.56}}, "ground_state": {"method": "r²SCAN", "program": "dft", "energy_above_hull_meV_per_atom": 0, "magnetic_order": "antiferromagnetic"}, "notes_on_the_results": {"notes": ["The cut breaks 17.5 U–Pd (3.33 to 3.38 Å), 11.6 U–Ge (3.22 Å), 5.8 Pd–Ge (2.53 Å), 5.8 Pd–Pd (2.98 Å) and 2.9 Ge–Ge (2.44 Å) bonds per nm², for the two new faces together.", "The remaining notes are on the crystal's structure and ground state.", "The ground state's moments on uranium are the spins alone, without the orbital moments that spin–orbit coupling brings. The real moments on uranium, and their order, may be quite different, and in many such metals they vanish.", "In its magnetic order, a distortion strains the crystal by up to 0.8% and shifts atoms by up to 0.02 Å, which is averaged out in the structure that is given."]}, "run_times": {"this_property": ["The learned potential PET-OMat, first guess at the structure, which DFT may not use (10 atoms): 10 s on 4 vCPUs (AMD EPYC).", "The learned potential PET-OMat, screening and relaxations of candidate slabs, 3 runs (at most 96 atoms): from 45 s (1 face) to 3.9 min (12 faces) on 16 vCPUs (AMD EPYC), summing to 5.6 min.", "r²SCAN relaxation in a fixed cell, with its SCF unconverged, 2 runs (20 atoms, spin-polarised, cell with vacuum): 16 min (81 k-points) and 23 min (45 k-points, 5 steps) on 16 vCPUs (AMD EPYC).", "r²SCAN relaxation in a fixed cell, with its SCF unconverged (40 atoms, 36 k-points, spin-polarised, cell with vacuum): 65 s on one H100 GPU.", "r²SCAN relaxation in a fixed cell (20 atoms, 45 k-points, spin-polarised, cell with vacuum, 6 steps): 10 min on one H100 GPU.", "r²SCAN relaxation in a fixed cell, 3 runs (spin-polarised, cell with vacuum): from 8.7 min (20 atoms, 45 k-points, 3 steps) to 2.2 h (40 atoms, 27 k-points, 8 steps) on 16 vCPUs (AMD EPYC), summing to 4.1 h.", "r²SCAN relaxation in a fixed cell (40 atoms, 36 k-points, spin-polarised, cell with vacuum, 6 steps): 1.8 h on 32 vCPUs (AMD EPYC).", "r²SCAN single point, 5 runs (spin-polarised): from 62 s (10 atoms, 1,183 k-points) to 8.2 min (40 atoms, 65 k-points, cell with vacuum) on one H100 GPU, summing to 23 min.", "r²SCAN single point, 2 runs (spin-polarised, cell with vacuum): 19 min (20 atoms, 91 k-points) and 2.1 h (40 atoms, 52 k-points) on 32 vCPUs.", "r²SCAN single point, 3 runs (spin-polarised): from 2.3 min (10 atoms, 1,183 k-points) to 11 min (20 atoms, 676 k-points) on 16 vCPUs (AMD EPYC), summing to 18 min.", "r²SCAN single point, with its SCF unconverged, 2 runs (40 atoms, spin-polarised, cell with vacuum): 19 min (65 k-points) and 3.1 h (52 k-points) on 16 vCPUs (AMD EPYC).", "Together these used 268 vCPU-hours and 35 min of an H100.", "These runs were for 5 cuts of its faces together."]}}